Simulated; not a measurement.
{"material": "amorphous SiO₂/largely crystalline HfO₂ with an oxide layer of 75% Li and 25% Ga", "family": "dipole layers between amorphous silica and largely crystalline hafnia", "design": {"dopant": "Li", "codopant": "Ga", "share": 25}, "added_cations_1e14_per_cm2": {"Ga": 1.81, "Li": 5.44}, "method": "Learned potentials made this structure. NEP89 quenched the two films, and PET-MAD relaxed them, and then, with every mass set to 25 u, melted the middle of the stack at 5000 K, held it at 3200 K for 4.5 ps, cooled it to 1400 K in 9 ps and then to 100 K, and relaxed it. r²SCAN at 500 eV (PAW, Γ point, dipole correction) then relaxed it for up to 12 steps, towards 0.12 eV/Å. Atoms tagged 0 stayed where the potentials put them, and those tagged 2 moved as one body. The undoped stacks' and crystalline oxides' values were calculated beforehand in the DFT code, with the same PAW files. A threshold shift is the vacuum step of a blank, which is the same stack with a layer of HfO₂, less this stack's.", "check_against_measurements": "This method missed its check: for six elements, differences between mean shifts were 0.32 V off, where 0.25 was allowed and predicting no change gives 0.44. That supports a large change's direction, and not its size. The other quantities are unchecked. No measured shift was compared for Ga. No measured shift was compared for Li.", "limits": "There is no silicon channel, gate metal or fixed charge, and the layer was put at the interface by hand. The potentials have no explicit long-range electrostatics. PET-MAD's energies favour large dipoles more than r²SCAN's do, so it probably exaggerates differences between layers. The slab's free faces can set its gap. The melt's height is fixed by an assumed volume for each oxide, which the added thickness mostly repeats.", "note": "This is one small glass. Its step scatters from glass to glass by 0.6 to 1.2 V, depending on the layer, so only the mean of many is a prediction. A state's shares are as the DFT code divides it among the atoms, and another division would give other shares.", "zero_of_the_shifts": "The blank only adds HfO₂ to HfO₂, which should shift nothing, yet its vacuum step lies 0.26 ± 0.05 V from that of the stack with no layer, for an unknown cause. So the zero of these shifts is unsure by about that much, and those from the blank were mostly more negative than the measured ones.", "threshold_shift_of_all_cells_V": {"mean": -0.715, "standard_error": 0.075, "cells": 126, "mean_from_the_stack_with_no_layer": -0.449}, "r2SCAN": {"vacuum_step_hafnia_less_silica_eV": 0.216, "slab_gap_eV": 3.913, "highest_filled_state_shares": {"Si": 0.0, "O": 0.95, "Hf": 0.05, "Li": 0.0, "Ga": 0.0}, "lowest_empty_state_shares": {"Si": 0.27, "O": 0.67, "Hf": 0.01, "Li": 0.03, "Ga": 0.02}, "threshold_shift_V": -1.843, "largest_force_left_eV_per_angstrom": 0.067, "dopants": {"Ga": {"effective_coordination_number": 4.19, "oxygen_bond_angstrom": 1.866, "share_of_its_oxygens_on_Si": 0.56, "share_of_its_oxygens_on_Hf": 0.67}, "Li": {"effective_coordination_number": 2.8, "oxygen_bond_angstrom": 1.952, "share_of_its_oxygens_on_Si": 0.56, "share_of_its_oxygens_on_Hf": 0.5}}, "Si_O_Si_bridges": 41, "oxygens_on_one_Si": 14, "O_O_bonds": 0}, "structure_from_the_learned_potentials": {"cell_angstrom": [10.5, 10.5, 28.0], "elements": "Si Si O O Si O O Si O Si Si Si O O O O Si Si O O O O Si O O O O O Si O Si O O O O O Si O Si O Si O O O O O O O O O Si O Si Si Si Si O Si O O O O O Si Si O O O O O O Si O O O O O O Hf O O O O O Hf O O Hf O Hf O O Hf O O O Hf Hf O Hf Hf O O Hf O O O O Hf Hf O Hf Hf Hf O O O O Hf O O O O O O O Hf O Hf Hf O O Hf O O O O Hf Hf Hf O Hf O O O Li O O Li Li Li Ga O O O Ga Li Li", "tags": "10011110111001011101001010100101101010011100011111101000111000010011101011221221211222222111112112122221121222212121111222111111212221212121112211111111111111", "positions_angstrom": [[8.168, 4.926, 13.68], [10.06, 7.42, 6.588], [2.42, 7.739, 7.727], [4.279, 6.338, 11.713], [7.591, 9.4, 11.192], [0.723, 3.362, 9.853], [3.397, 8.064, 10.068], [6.4, 3.985, 7.135], [2.284, 0.883, 10.788], [7.058, 1.371, 17.543], [1.143, 1.952, 13.299], [7.18, 6.887, 6.282], [9.618, 8.591, 7.64], [4.668, 1.615, 10.904], [2.889, 2.609, 8.651], [0.481, 9.768, 10.304], [10.051, 3.037, 10.978], [7.468, 4.143, 9.981], [6.654, 5.325, 6.192], [9.004, 4.223, 10.562], [2.307, 5.9, 5.931], [6.117, 7.909, 5.551], [5.03, 4.937, 11.466], [0.992, 3.598, 7.125], [4.049, 4.221, 10.318], [8.722, 7.001, 5.722], [7.521, 8.315, 14.784], [6.251, 1.048, 8.699], [8.091, 9.01, 8.005], [4.952, 3.978, 12.746], [3.432, 8.661, 8.577], [9.568, 1.494, 10.854], [1.178, 1.871, 14.866], [0.709, 1.144, 8.572], [6.984, 6.05, 13.342], [4.889, 4.062, 7.704], [6.671, 7.614, 13.568], [2.571, 5.163, 8.405], [4.986, 8.916, 6.176], [2.387, 7.962, 12.511], [1.596, 0.162, 9.52], [6.838, 8.298, 12.083], [0.806, 8.001, 5.684], [0.138, 6.085, 7.349], [6.625, 2.439, 6.554], [7.739, 10.483, 16.872], [6.733, 0.253, 11.258], [5.096, 7.736, 14.045], [6.957, 2.705, 10.444], [6.454, 5.19, 10.684], [2.861, 7.045, 11.263], [2.778, 10.134, 8.57], [10.18, 0.094, 11.468], [1.266, 2.675, 8.46], [3.678, 4.028, 8.771], [6.469, 0.862, 7.074], [1.67, 6.01, 11.058], [3.488, 1.073, 11.854], [8.198, 4.876, 15.318], [7.447, 4.266, 8.334], [7.717, 10.283, 7.018], [4.834, 8.659, 7.783], [3.55, 8.438, 5.49], [6.127, 1.365, 10.276], [1.484, 5.181, 7.179], [7.299, 7.582, 7.768], [7.979, 3.533, 12.994], [7.902, 9.206, 9.609], [9.004, 9.625, 11.973], [5.354, 0.035, 6.149], [3.966, 10.378, 12.788], [2.321, 7.546, 6.112], [0.142, 4.757, 18.835], [2.596, 6.592, 17.036], [3.84, 4.776, 22.459], [6.286, 8.27, 22.507], [7.942, 1.247, 18.93], [6.605, 6.518, 20.695], [7.722, 1.27, 20.974], [5.266, 4.746, 15.481], [3.885, 6.515, 20.498], [0.131, 10.196, 16.609], [2.583, 8.634, 18.684], [9.139, 10.018, 20.498], [7.723, 4.769, 20.981], [9.093, 8.27, 22.455], [3.839, 1.271, 22.45], [2.474, 8.267, 20.976], [6.281, 1.266, 22.5], [1.624, 4.735, 17.215], [5.443, 1.352, 17.815], [8.085, 4.846, 18.681], [9.39, 10.037, 18.343], [5.735, 6.763, 16.869], [9.087, 1.272, 22.451], [8.27, 6.785, 16.85], [1.534, 8.487, 16.758], [10.387, 6.518, 22.084], [7.864, 8.495, 18.731], [2.474, 4.769, 20.981], [5.139, 10.016, 22.078], [6.604, 3.02, 20.692], [1.359, 10.019, 20.696], [4.058, 3.48, 14.542], [2.753, 2.217, 12.842], [6.284, 4.765, 22.51], [0.089, 5.91, 16.69], [9.133, 3.023, 20.498], [5.136, 6.517, 22.086], [2.471, 1.27, 20.979], [3.884, 3.026, 20.5], [9.544, 6.434, 18.431], [7.726, 8.268, 20.98], [4.078, 3.044, 18.402], [1.355, 6.518, 20.689], [10.462, 1.29, 18.535], [2.974, 3.061, 16.626], [2.885, 8.204, 15.126], [9.413, 3.121, 18.392], [9.091, 4.776, 22.456], [3.887, 10.016, 20.494], [1.354, 3.019, 20.689], [2.767, 1.309, 18.762], [5.19, 9.334, 17.046], [2.723, 4.488, 18.849], [10.471, 8.264, 18.26], [1.329, 1.388, 16.901], [0.287, 3.164, 16.903], [10.386, 10.018, 22.085], [4.042, 6.516, 15.661], [1.036, 8.266, 22.506], [1.03, 1.27, 22.508], [5.136, 3.019, 22.085], [5.14, 1.919, 14.75], [1.034, 4.766, 22.506], [5.549, 4.207, 18.158], [3.843, 8.269, 22.449], [3.861, 10.057, 18.345], [10.385, 3.019, 22.083], [6.928, 8.419, 16.859], [2.714, 10.333, 16.648], [6.839, 4.993, 16.899], [6.61, 10.017, 20.687], [9.133, 6.52, 20.498], [2.767, 5.203, 14.782], [6.542, 2.499, 13.481], [7.716, 2.768, 17.011], [0.531, 0.515, 12.786], [4.729, 0.494, 15.802], [9.708, 9.5, 14.933], [2.088, 4.244, 11.06], [9.516, 6.5, 15.312], [9.574, 5.831, 13.498], [0.39, 3.144, 12.394], [0.19, 7.951, 15.166], [3.615, 8.798, 13.547], [10.468, 6.018, 11.82], [1.547, 7.019, 14.068]]}, "structure_after_r2SCAN": {"cell_angstrom": [10.5, 10.5, 28.0], "elements": "Si Si O O Si O O Si O Si Si Si O O O O Si Si O O O O Si O O O O O Si O Si O O O O O Si O Si O Si O O O O O O O O O Si O Si Si Si Si O Si O O O O O Si Si O O O O O O Si O O O O O O Hf O O O O O Hf O O Hf O Hf O O Hf O O O Hf Hf O Hf Hf O O Hf O O O O Hf Hf O Hf Hf Hf O O O O Hf O O O O O O O Hf O Hf Hf O O Hf O O O O Hf Hf Hf O Hf O O O Li O O Li Li Li Ga O O O Ga Li Li", "tags": "10011110111001011101001010100101101010011100011111101000111000010011101011221221211222222111112112122221121222212121111222111111212221212121112211111111111111", "positions_angstrom": [[8.419, 5.298, 13.666], [10.06, 7.42, 6.588], [2.42, 7.739, 7.727], [4.341, 6.439, 11.717], [7.662, 9.544, 11.158], [0.749, 3.42, 9.818], [3.468, 8.115, 10.063], [6.4, 3.985, 7.135], [2.343, 0.928, 10.77], [7.301, 1.911, 17.402], [1.26, 2.247, 13.226], [7.18, 6.887, 6.282], [9.618, 8.591, 7.64], [4.702, 1.766, 10.781], [2.889, 2.609, 8.651], [0.503, 9.876, 10.389], [10.073, 3.222, 10.968], [7.505, 4.242, 9.967], [6.654, 5.325, 6.192], [9.05, 4.377, 10.454], [2.307, 5.9, 5.931], [6.117, 7.909, 5.551], [5.086, 5.054, 11.41], [0.992, 3.598, 7.125], [4.082, 4.315, 10.295], [8.722, 7.001, 5.722], [7.625, 8.64, 14.609], [6.251, 1.048, 8.699], [8.091, 9.01, 8.005], [5.11, 4.141, 12.71], [3.432, 8.661, 8.577], [9.606, 1.667, 10.885], [1.404, 2.259, 14.772], [0.709, 1.144, 8.572], [7.131, 6.282, 13.296], [4.889, 4.062, 7.704], [6.785, 7.836, 13.477], [2.571, 5.163, 8.405], [4.986, 8.916, 6.176], [2.493, 8.141, 12.475], [1.623, 0.198, 9.537], [6.888, 8.407, 11.946], [0.806, 8.001, 5.684], [0.138, 6.085, 7.349], [6.625, 2.439, 6.554], [7.964, 11.035, 16.701], [6.77, 0.369, 11.233], [5.208, 7.973, 13.922], [7.022, 2.798, 10.453], [6.486, 5.316, 10.602], [2.933, 7.142, 11.278], [2.778, 10.134, 8.57], [10.222, 0.285, 11.514], [1.266, 2.675, 8.46], [3.678, 4.028, 8.771], [6.469, 0.862, 7.074], [1.742, 6.126, 11.052], [3.547, 1.292, 11.781], [8.465, 5.321, 15.285], [7.447, 4.266, 8.334], [7.717, 10.283, 7.018], [4.834, 8.659, 7.783], [3.55, 8.438, 5.49], [6.177, 1.471, 10.25], [1.484, 5.181, 7.179], [7.299, 7.582, 7.768], [8.276, 3.892, 12.973], [7.969, 9.29, 9.588], [9.034, 9.821, 11.988], [5.354, 0.035, 6.149], [4.058, 10.684, 12.802], [2.321, 7.546, 6.112], [0.402, 5.321, 18.65], [2.855, 7.182, 17.047], [4.137, 5.38, 22.294], [6.583, 8.874, 22.341], [8.234, 1.803, 18.759], [6.902, 7.122, 20.529], [8.019, 1.874, 20.809], [5.472, 5.208, 15.428], [4.182, 7.119, 20.333], [0.42, 10.758, 16.53], [2.868, 9.253, 18.557], [9.436, 10.622, 20.332], [8.02, 5.373, 20.815], [9.39, 8.874, 22.29], [4.136, 1.875, 22.284], [2.771, 8.871, 20.811], [6.578, 1.869, 22.334], [1.891, 5.283, 16.968], [5.714, 1.871, 17.797], [8.365, 5.432, 18.53], [9.644, 10.606, 18.203], [6.005, 7.291, 16.777], [9.384, 1.876, 22.286], [8.542, 7.363, 16.701], [1.808, 9.041, 16.708], [10.684, 7.122, 21.918], [8.124, 9.092, 18.562], [2.771, 5.373, 20.815], [5.436, 10.62, 21.913], [6.901, 3.624, 20.527], [1.656, 10.622, 20.531], [4.275, 3.88, 14.622], [2.812, 2.497, 12.636], [6.582, 5.369, 22.345], [0.369, 6.502, 16.483], [9.43, 3.627, 20.333], [5.433, 7.12, 21.921], [2.768, 1.874, 20.814], [4.181, 3.63, 20.335], [9.841, 6.991, 18.274], [8.023, 8.872, 20.815], [4.35, 3.599, 18.283], [1.652, 7.121, 20.524], [10.736, 1.873, 18.43], [3.241, 3.479, 16.495], [3.104, 8.644, 15.065], [9.688, 3.688, 18.229], [9.388, 5.38, 22.291], [4.184, 10.62, 20.329], [1.651, 3.622, 20.524], [3.028, 1.867, 18.624], [5.422, 9.846, 16.834], [2.985, 5.029, 18.629], [10.743, 8.826, 18.156], [1.617, 1.934, 16.857], [0.558, 3.7, 16.734], [10.683, 10.621, 21.92], [4.282, 7.006, 15.697], [1.333, 8.87, 22.341], [1.327, 1.874, 22.342], [5.433, 3.622, 21.92], [5.358, 2.332, 14.763], [1.331, 5.37, 22.341], [5.829, 4.752, 18.082], [4.14, 8.873, 22.283], [4.177, 10.655, 18.182], [10.682, 3.623, 21.918], [7.186, 8.977, 16.69], [2.997, 10.873, 16.497], [7.109, 5.521, 16.818], [6.907, 10.621, 20.521], [9.43, 7.124, 20.332], [2.899, 5.626, 14.964], [6.702, 2.972, 13.423], [7.926, 3.321, 16.883], [0.572, 0.773, 12.832], [4.754, 0.73, 15.45], [10.394, 10.304, 14.723], [2.102, 4.328, 11.151], [9.714, 7.149, 15.166], [9.736, 6.318, 13.419], [0.468, 3.4, 12.334], [0.413, 8.565, 15.013], [3.752, 9.042, 13.416], [10.598, 6.462, 11.79], [1.712, 7.423, 14.151]]}, "run_times": ["melt and quench of 2 cells with the learned potential PET-MAD, 64 runs (158 atoms): 2,067 to 6,569 s each on 4 vCPUs (AMD EPYC, Intel Xeon).", "r²SCAN relaxation, 126 runs (158 atoms): 96 to 869 s each on 16 vCPUs (AMD EPYC, Intel Xeon).", "HSE06 single point, 4 runs (158 atoms): 362 to 880 s each on 16 vCPUs (AMD EPYC, Intel Xeon)."]}